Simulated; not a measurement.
{"step": "RhCp(CO)2* + H* → Rh(CO)2* + CpH*", "abbreviations": {"CpH": "cyclopentadiene, C5H6", "Cp": "cyclopentadienyl, C5H5"}, "face": "Rh(211)", "about": "Part of a network of reactions for the thermal atomic layer deposition of Rh on itself. The slab was cut from the crystal at rev-vdW-DF2's lattice (a = 3.811 Å), and is 8.4 Å thick, with its lowest 50% of atoms held. It has (111) terraces three atoms wide, between (100) steps. In rev-vdW-DF2's tests of this slab with Cl, CO and an adatom, a finer k-mesh than the energies' moved an energy of adsorption by up to 0.02 eV (1.3%), a wider cell (where the site was the same) by 0.006 eV (0.4%), and more held layers by 0.03 eV (1.7%), where the percentages are of those energies' mean size. The clean slab has no moment in rev-vdW-DF2, but r²SCAN+rVV10 has a magnetic state that is 2 meV an atom lower, which isn't used.", "method": "Plane-wave PAW DFT in our DFT code. rev-vdW-DF2 made the structures and vibrations, from starts that learned potentials proposed, and r²SCAN+rVV10, optB88-vdW and RPBE are single points on those structures. optB88-vdW is close kin to rev-vdW-DF2, so their agreement shows little, and RPBE has no dispersion, so it binds large fragments too weakly. A star marks what is adsorbed. Each fragment is alone in its cell on a clean face, where a film that grows is crowded and rough. Energies are electronic, with no zero-point energy unless they say so. The slab is Rh120, with its lowest 60 atoms held, in a cell of 1.78 nm² by 25 Å, with a dipole correction. Its k-mesh is 2×2 shifted for structures and 2×2 shifted for energies, which are extrapolated from a Gaussian smearing of 0.2 eV. Each energy had a search for lower electronic states. rev-vdW-DF2's also tested for a magnet, and the other methods have spin only where it found one. Wavenumbers are with the slab held still, so by the reduced mass the stretch of a bond to one of its atoms is too low, by up to about half where that atom is much the lighter. Reactants and products are each at their lowest found, and apart, from runs that aren't among those timed here. For a metal complex that any cycle doses, a whole silane, H2, O2, O3 and N2O, that is only among the forms in which it lands from the gas. Atoms count as bonded within 1.22 times the sum of their covalent radii plus 0.1 Å, and hollows of different stacking aren't told apart.", "search": "The learned potential PET-MAD began 32 scans, and refined the lowest, which it also tried at 24 other places. Another learned potential climbed from 32 copies of the lowest tops. DFT tried 2 of the lowest paths, and a lower one may exist. Moves between sites and conformers are taken to be faster than the step. One calculator jumped between all these structures, which is the likely cause of any warning on its trajectory's energy.", "known_errors": ["Against 15 barriers of small molecules on Ru, Rh, Ir and NiAl, derived from measurements (three are those of functionals that match molecular beams, one of them RPBE), the mean absolute error was 0.41 eV (46% of the mean size) in rev-vdW-DF2, 0.50 (55%) in r²SCAN+rVV10, 0.35 (39%) in optB88-vdW and 0.16 (18%) in RPBE. On average rev-vdW-DF2 put the 7 from the gas 0.56 eV (77%) too low, the 5 splittings on the surface 0.29 eV (31%) too low and the 3 recombinations 0.28 eV (22%) too high. In rev-vdW-DF2, 29 differences between them of over 0.2 eV (0.87 on average) were 58% off, and 86% had the right sign. So rev-vdW-DF2 missed our pass mark (0.2 eV and 25%, with differences under 50% off and 85% right in sign). RPBE met it. Trends between faces are barely tested. No measured case had a halogen, a precursor or a large ligand, or was on Mo or a silicide.", "In all 26 whole reactions that were checked against tabulated enthalpies (of metal halides, carbonyls and RuO₄), all four methods put the way from the gaseous precursor to the film too far uphill, by a mean 1.6 to 1.9 eV a molecule (47% to 57% of the mean size). Their spread doesn't show this error, and how it's shared among the steps is unknown.", "A random 162 steps were searched again on PET-MAD alone, about three times as hard and from another seed. In rev-vdW-DF2 its top was over 0.1 eV lower (about 14% of a typical barrier) in 24, and that much higher in 11. Only 10 of the lower ones were converged saddles that lead to the products, and those were at most 0.5 eV lower.", "As a test of the program alone, VASP made r²SCAN+rVV10 single points on the same structures for 1099 steps of smaller fragments without spin. Its barriers differed from our DFT code's by a mean 0.004 eV (0.6% of their mean size), and by at most 0.03."], "outcome": "The top is a saddle that was converged on DFT's forces, with a negative curvature along its mode. DFT relaxations from its two sides gave the structures before and after it. Those could stop at 0.05 eV/Å, so either may be a shelf and no true minimum. It's the highest point of a path of several stages, not all of which DFT followed.", "top_above_the_reactants_eV": {"rev-vdW-DF2": 0.86, "r²SCAN+rVV10": 0.92, "optB88-vdW": 0.89, "RPBE": 0.88, "range": "0.06 eV, 7% of their mean size (0.06 eV without RPBE)"}, "reaction_energy_eV": {"rev-vdW-DF2": 0.14, "r²SCAN+rVV10": 0.18, "optB88-vdW": 0.05, "RPBE": -0.11, "range": "0.29 eV, 242% of their mean size (0.13 eV without RPBE)", "signs": "differ, but only by RPBE's"}, "rates": {"about": "By transition-state theory, at kT/h over the highest in free energy of the top and the two sides, with no tunnelling, diffusion or count of equivalent paths. Where two fragments meet, a constant is per site, and is to be multiplied by both coverages. The adsorbate's atoms vibrate harmonically on a rigid slab, with imaginary modes and those under 50 cm⁻¹ raised to that, which understates the entropy of what is loosely bound.", "°C": [200, 300, 400], "forward": {"rev-vdW-DF2_zero_point_change_to_the_top_eV": 0.0, "rev-vdW-DF2_prefactor_over_the_top_at_300_°C_per_s": "5.4e+12", "log10_rate_constant_per_s": {"rev-vdW-DF2": [3.6, 5.2, 6.3], "r²SCAN+rVV10": [2.9, 4.6, 5.9], "optB88-vdW": [3.2, 4.9, 6.1], "RPBE": [3.4, 5.0, 6.2], "range": [0.7, 0.6, 0.4], "range_without_RPBE": [0.7, 0.6, 0.4]}}, "backward": {"rev-vdW-DF2_zero_point_change_to_the_top_eV": -0.16, "rev-vdW-DF2_prefactor_over_the_top_at_300_°C_per_s": "6.8e+12", "log10_rate_constant_per_s": {"rev-vdW-DF2": [6.8, 7.9, 8.7], "r²SCAN+rVV10": [6.6, 7.8, 8.6], "optB88-vdW": [5.6, 6.9, 7.8], "RPBE": [4.0, 5.6, 6.7], "range": [2.8, 2.3, 2.0], "range_without_RPBE": [1.2, 1.0, 0.9]}}}, "in_rev-vdW-DF2": {"apart": {"RhCp(CO)2*": "Rh to 5 Rh; C to 1 Rh (×7)", "H*": "H to 2 Rh", "Rh(CO)2*": "Rh to 5 Rh; C to 2 Rh; C to 1 Rh", "CpH*": "C to 1 Rh (×4)"}, "along_the_path": {"before": {"eV_against_the_top_on_the_structures_mesh": -0.74, "parting_Rh1–C2_Å": 2.48, "forming_C8–H16_Å": 2.7, "bonded": "Rh to 5 Rh; C to 1 Rh (×7); H to 2 Rh"}, "top": {"eV_against_the_top_on_the_structures_mesh": 0.0, "parting_Rh1–C2_Å": 2.56, "forming_C8–H16_Å": 1.54, "bonded": "Rh to 5 Rh; C to 1 Rh (×7); H to 1 Rh"}, "after": {"eV_against_the_top_on_the_structures_mesh": -0.16, "parting_Rh1–C2_Å": 2.57, "forming_C8–H16_Å": 1.15, "bonded": "Rh to 5 Rh; C to 1 Rh (×7)"}}, "at_the_top": {"bonds_to_the_slab_Å": {"Rh1–Rh(s)": [2.66, 2.7, 2.7, 2.72, 2.72], "C2–Rh(s)": [2.18], "C4–Rh(s)": [2.16], "C6–Rh(s)": [2.17], "C8–Rh(s)": [2.25], "C10–Rh(s)": [2.15], "C12–Rh(s)": [1.99], "C14–Rh(s)": [1.99], "H16–Rh(s)": [1.64]}, "own_bonds_Å": {"Rh1–H3": 2.0, "C2–C4": 1.49, "C4–C6": 1.43, "C6–C8": 1.49, "C2–C10": 1.49, "C8–C10": 1.46, "Rh1–C12": 2.0, "C12–O13": 1.18, "Rh1–C14": 2.01, "C14–O15": 1.18}, "bader_charge_e": -0.41, "bader_charges_e": {"Rh1": 0.24, "C2": -0.12, "C4": -0.08, "C6": -0.08, "C8": -0.06, "C10": -0.08, "C12": 0.81, "O13": -1.09, "C14": 0.81, "O15": -1.09}, "work_function_eV": {"clean": 5.14, "with_it": 5.01}, "d_band_centre_of_the_bonded_atoms_when_clean_eV": -1.72, "largest_move_of_a_slab_atom_Å": 0.2, "wavenumbers_cm-1": "823i 33 55 76 114 129 137 152 176 195 196 324 344 351 353 363 368 375 386 406 501 577 624 738 743 768 824 855 896 905 949 995 1032 1067 1074 1170 1231 1264 1322 1349 1785 1801 1818 2552 3039 3082 3085 3102", "structure_Å": "Rh1 0.00 0.00 0.92; C2 2.41 0.47 1.64; H3 1.46 0.31 2.25; C4 3.47 -0.54 1.88; H5 3.23 -1.56 2.18; C6 4.71 0.12 2.15; H7 5.58 -0.34 2.64; C8 4.46 1.58 2.19; H9 4.97 2.21 2.94; C10 3.05 1.79 1.89; H11 2.48 2.63 2.26; C12 -1.30 1.29 1.73; O13 -1.33 1.94 2.71; C14 -0.67 -1.72 1.71; O15 -0.41 -2.34 2.68; H16 5.35 2.30 1.16; Rh(s) 0.36 -1.33 -1.43; Rh(s) -0.18 1.36 -1.43; Rh(s) 2.19 0.45 -0.53; Rh(s) -2.39 0.94 0.10; Rh(s) -1.83 -1.81 0.10; Rh(s) 4.63 -0.48 0.06; Rh(s) 4.11 2.26 0.08"}}, "notes": ["Whatever has over nine atoms other than H is in a wider cell than the rest. Each energy is taken against its own cell's clean slab."], "doubts": ["Some of these results are doubtful; see the notes after them."], "notes_on_the_results": {"doubts": ["RhCp(CO)2* is 0.55 eV higher in rev-vdW-DF2 in the lowest pose found with no bond past the usual limit."]}, "run_times": ["a search for a fragment's poses with the learned potential PET-MAD (135 atoms): 2,460 s on 16 vCPUs (AMD EPYC).", "a search for a step's saddles with the learned potential PET-MAD (136 atoms): 3,298 s on 16 vCPUs (AMD EPYC).", "rev-vdW-DF2 search for a saddle and its ends in our DFT code, with the learned potential PET-MAD choosing the steps (136 atoms): 2,181 s on 16 vCPUs (AMD EPYC).", "rev-vdW-DF2 relaxation of a slab in our DFT code (120 atoms): 124 s on 16 vCPUs (AMD EPYC).", "rev-vdW-DF2 single point on a slab in our DFT code, with a search for lower electronic states, 3 runs (120 to 136 atoms): 351 to 1,388 s each on 16 vCPUs (Intel Xeon).", "r²SCAN+rVV10 single point on a slab in our DFT code, with a search for lower electronic states, 2 runs (120 to 136 atoms): 290 to 295 s each on 16 vCPUs (AMD EPYC).", "optB88-vdW single point on a slab in our DFT code, with a search for lower electronic states, 2 runs (120 to 136 atoms): 85 to 156 s each on 16 vCPUs (AMD EPYC).", "RPBE single point on a slab in our DFT code, with a search for lower electronic states, 2 runs (120 to 136 atoms): 174 to 218 s each on 16 vCPUs (Intel Xeon).", "searches for saddles and their ends with a learned potential, and not DFT (136 atoms): 33 s on one shared H100.", "rev-vdW-DF2 force constants of an adsorbate by finite differences in our DFT code, 3 runs (136 atoms): 1,492 to 2,894 s each on 16 vCPUs (AMD EPYC, Intel Xeon)."]}